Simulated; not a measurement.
{"formula": "CsK2Cd2Cl7", "space_group": "I4/mmm", "property": "relaxed structure and formation energy", "method": {"name": "r²SCAN+rVV10", "program": "dft"}, "notes": ["A learned potential took the relaxation's first steps, and DFT finished it. No distortion of lower symmetry was looked for, except any that an order of spins or orbitals brings, so the crystal may be unstable against one.", "The hull is built from a list of measured and predicted phases of these elements, in the same method. Most of those were relaxed by a learned potential and then loosely by DFT, which in a few left the potential's cell as it was.", "A label such as Cl1 counts that element's sites, in the structure's order.", "The formation energy is relative to bcc Cs, bcc K, hcp Cd and Cl₂ molecules.", "Our list of phases has no other structure of this formula, so none was compared.", "The gap of a halide in r²SCAN+rVV10 is typically 25 to 35% too narrow, by our tests."], "structure": {"cell": {"a": 5.193, "c": 25.756}, "sites": [["Cs", "2a", 0, 0, 0], ["K", "4e", 0, 0, 0.1804], ["Cd", "4e", 0, 0, 0.3969], ["Cl", "2b", 0, 0, 0.5], ["Cl", "4e", 0, 0, 0.2982], ["Cl", "8g", 0, 0.5, 0.1002]], "relaxed_in": "r²SCAN+rVV10", "before_relaxation": {"source": "a calculated one from the Alexandria database", "space_group": "I4/mmm", "cell": {"a": 5.313, "c": 26.132}, "sites": [["Cs", "2a", 0, 0, 0], ["K", "4e", 0, 0, 0.1809], ["Cd", "4e", 0, 0, 0.3968], ["Cl", "2b", 0, 0, 0.5], ["Cl", "4e", 0, 0, 0.2991], ["Cl", "8g", 0, 0.5, 0.1005]]}}, "values": {"formation_energy_eV_per_atom": -1.892, "energy_above_hull_meV_per_atom": 25, "cohesive_energy_eV_per_atom": 3.1, "band_gap_eV": 3.22, "gap_is_direct": false, "least_direct_gap_eV": 3.56, "density_g_per_cm3": 3.27, "volume_Å3_per_atom": 28.94, "magnetic_order": "none", "dimensions_of_bonding": 3, "is_polar": false, "nearest_neighbours_Å": {"Cd–Cl": 2.54, "K–Cl": 3.03, "Cs–Cl": 3.66}, "neighbours": {"Cs": "12 Cl (8 at 3.66 and 4 at 3.67 Å) [CsCl₁₂ cuboctahedron]", "K": "9 Cl (1 at 3.03, 4 at 3.32 and 4 at 3.71 Å)", "Cd": "6 Cl (1 at 2.54, 4 at 2.60 and 1 at 2.65 Å) [CdCl₆ octahedron]", "Cl1": "2 Cd at 2.65 Å (180° apart) and 4 Cs at 3.67 Å", "Cl2": "1 Cd at 2.54 Å and 5 K (1 at 3.03 and 4 at 3.71 Å)", "Cl3": "2 Cd at 2.60 Å (177° apart), 2 K at 3.32 Å and 2 Cs at 3.66 Å"}, "lowest_mixture_of_other_formulas": [{"formula": "CsCdCl3", "space_group": "P6_3/mmc", "share_of_atoms": 0.417, "formation_energy_eV_per_atom": -1.864, "structure_is_from": "the Materials Project"}, {"formula": "K4CdCl6", "space_group": "R-3c", "share_of_atoms": 0.306, "formation_energy_eV_per_atom": -2.081, "structure_is_from": "the Materials Project"}, {"formula": "KCdCl3", "space_group": "Pnma", "share_of_atoms": 0.278, "formation_energy_eV_per_atom": -1.818, "structure_is_from": "the Materials Project"}], "energy_above_that_mixture_meV_per_atom": 25}, "notes_on_the_results": {"notes": ["Through its 6 Cl, Cd shares corners with 5 Cd (Cd–Cl–Cd 177 to 180°). That count leaves out Cs and K.", "No moments survive from a start with parallel spins.", "The band gap is indirect, from a point near k = (0.48, 0, 0.02) to Γ. The least direct gap lies at Γ. Here k is in the reciprocal axes of the conventional cell."], "on_the_method": {"known_error": "On compounds with a large volume per atom in our tests, it missed measured formation enthalpies by 0.06 eV per atom and volumes by 1.7% on average. Its competing phases and elements may have used any of our builds. Put on one zero, their energies agreed within 0.13 meV per atom in nine of ten, but about one magnetic run in fifty ended in another state."}}, "run_times": {"relaxation_and_ground_state": ["The learned potential PET-MAD, first guess at the structure, which DFT may not use (12 atoms): 14 s on 4 vCPUs (Intel Xeon).", "r²SCAN+rVV10 single point, 2 runs (12 atoms): 10 s (25 k-points, spin-polarised) and 12 s (100 k-points) on 4 vCPUs (Intel Xeon).", "r²SCAN+rVV10 relaxation (12 atoms, 25 k-points, 5 steps): 20 s on 4 vCPUs (Intel Xeon).", "r²SCAN+rVV10 single point with band energies, 3 runs (12 atoms, 25 k-points): from 12 s (bands at 32 k-points) to 13 s (bands at 10 k-points) on 4 vCPUs (Intel Xeon), summing to 37 s.", "Together these used 6.2 vCPU-minutes."]}}